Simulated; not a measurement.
{"formula": "CdO", "space_group": "P4_2/mnm", "property": "refractive index and optical absorption", "method": {"name": "r²SCAN by independent particles, moved to HSE06's gap, without excitons, local fields, phonons or spin–orbit coupling", "program": "dft", "known_error": "In our tests on 54 crystals with direct gaps over 1.2 eV, it missed the refractive index measured below the gap by 3% on average, while Abbe numbers were about a quarter too high, and absorption near the edge was often only half the measured."}, "notes": ["The onsets share the error of HSE06's gap. In our tests on 31 oxides and halides of Zn, Cd, Ga, In, Ge, Sn or Sb, HSE06's gap was nearly always narrower than the measured one, by 0.55 eV on average.", "The remaining notes are on the crystal's structure and ground state.", "The gap of an oxide of Zn, Cd, In or tetravalent Sn in r²SCAN is often half the real one."], "caution": "Some of these results are doubtful; see the notes after them.", "values": {"refractive_index_at_long_wavelengths": 2.26, "electronic_permittivity": 5.12, "refractive_index_at_589_nm": 2.13, "refractive_index_at_589_nm_by_polarisation": {"across c": 2.15, "along c": 2.08}, "birefringence_at_long_wavelengths": 0.184, "birefringence_at_589_nm": 0.067, "abbe_number": null, "onset_of_direct_absorption_at_1_per_μm_eV": 1.12, "onset_above_band_gap_eV": 0.0, "onset_of_direct_absorption_at_10_per_μm_eV": 1.72, "direct_absorption_at_589_nm_per_μm": 12, "efficiency_of_an_ideal_solar_cell_0.5_μm_thick_by_direct_absorption_percent": 32.8}, "measured": ["Measured on CdO (Fm-3m): electronic permittivity 5.4.", "Measured on CdO (rock salt): refractive index 2.49.", "Measured on CdO (monteponite (halite type), Fm-3m): refractive index 2.49 (at 589 nm).", "Measured on CdO (Fm-3m): refractive index 2.37 (at 589 nm).", "Measured on CdO (phase not stated): refractive index 2.49 (lithium light).", "Measured on CdO (phase not stated): refractive index 2.49 (298 K, lithium line).", "Measured on CdO (NaCl type, Fm-3m): refractive index 2.49 (average over various wavelengths)."], "structure": {"cell": {"a": 6.09, "c": 3.662}, "sites": [["Cd", "4f", 0.1869, 0.1869, 0], ["O", "4g", 0.1794, 0.8206, 0]], "relaxed_in": "r²SCAN", "starting_structure": "a calculated one from the Alexandria database"}, "ground_state": {"method": "r²SCAN", "program": "dft", "energy_above_hull_meV_per_atom": 107, "magnetic_order": "none"}, "notes_on_the_results": {"notes": ["Every transition is moved up by 0.95 eV, which makes the least direct gap 1.12 eV, as in HSE06. That is also its band gap.", "The transition across r²SCAN's least direct gap, at Γ, is allowed: its Kane energy 2|p|²/m is 1.48 eV, as a mean over polarisations (0.00 across c and 4.4 along c).", "Some polarisation reaches 1 per μm at 1.12 eV, and at 1.30 eV all of them do, a spread of 0.18 eV. By axis, it is first reached at 1.30 eV across c and 1.12 eV along c.", "Up to 8 eV, the mean ε₂, smoothed by 0.1 eV, has peaks of 2.6 at 1.7 eV and 2.3 at 6.9 eV.", "Light of 589 nm lies above the direct gap, so the index there is the real part of a complex one, which we haven't tested and which can change fast with the wavelength. The mean index doesn't rise from 656 nm to 486, where it is 2.22 and 2.01, so it has no Abbe number.", "Sunlight (AM1.5G) offers 43.9 mA/cm² above the band gap of 1.12 eV, of which a film 500 nm thick on a mirror, with no reflection at its front, absorbs 43.3. With only the radiative loss of a perfect absorber with that gap, a film's efficiency would be 32.8%. That is as uncertain as the absorption near the edge.", "The shift exceeds the gap that it corrects, so the strength of the absorption near the edge is uncertain.", "The remaining notes are on the crystal's structure and ground state.", "The crystal lies 107 meV per atom above another structure of this formula, a measured one (COD 9006671) in space group Fm-3m."]}, "run_times": {"this_property": ["HSE06 single point (8 atoms, 128 k-points): 13 s on 16 vCPUs (AMD EPYC).", "r²SCAN single point with independent-particle optics (8 atoms, 224 k-points, 112-point k-mesh for the optics, 80 bands, k·p interpolation between the k-points): 18 s on 4 vCPUs (AMD EPYC).", "r²SCAN single point with independent-particle optics (8 atoms, 224 k-points, 1 k-point for the optics, 11 empty bands): 11 s on 4 vCPUs (AMD EPYC).", "Together these used 5.4 vCPU-minutes."]}}